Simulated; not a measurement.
{"formula": "Ti2Si", "space_group": "I4/mcm", "property": "vacancy", "of": {"defect": "Si vacancy", "charge": 0}, "method": {"name": "r²SCAN supercell, relaxed in a fixed cell", "program": "dft", "known_error": "In 25 pure metals the vacancy's energy was 0.3 eV from the measured one on average and up to 1.1 eV off; no alloy or metallic compound was checked, and of magnetic compounds only two oxides, whose O vacancies were 0.3 and 0.9 eV too high."}, "notes": ["It is in a supercell of 48 atoms that repeats every 9.8 Å.", "In the compound the chemical potential of Si is at most its element's, and wherever it is lower, the vacancy costs less by as much."], "values": {"formation_energy_with_its_atom_put_in_its_element_eV": 3.52, "the_same_with_no_atom_moved_eV": 3.57, "element_as": "Si (space group Fd-3m)", "change_of_net_moment_muB": 0.0}, "structure": {"cell": {"a": 6.134, "c": 4.919}, "sites": [["Ti", "8h", 0.1537, 0.6537, 0], ["Si", "4a", 0, 0, 0.25]], "relaxed_in": "r²SCAN", "starting_structure": "a calculated one, made by putting other elements into a structure from the Materials Project or the Crystallography Open Database and relaxing it with the learned potential PET-OMat"}, "ground_state": {"method": "r²SCAN", "program": "dft", "energy_above_hull_meV_per_atom": 0, "magnetic_order": "none"}, "notes_on_the_results": {"notes": ["Relaxing moves the nearest atoms: 2 Si by 0.02 Å inwards; 8 Ti by 0.01 Å inwards.", "A learned potential (PET-OMat) gave DFT its first guess, and found no other low minimum by pushing the atoms around this vacancy."]}, "run_times": {"this_property": ["The learned potential PET-OMat, relaxations of a supercell with a vacancy (47 atoms, 1 defect position): 22 s on 16 vCPUs (Intel Xeon).", "r²SCAN relaxation in a fixed cell, 2 runs (3×3×3 k-mesh): 24 s (47 atoms, 5 steps) and 31 s (48 atoms, 4 steps) on 16 vCPUs (Intel Xeon).", "r²SCAN single point, 3 runs (47 atoms): from 20 s to 78 s (both of those: 3×3×3 k-mesh, spin-polarised) on 16 vCPUs, summing to 2.7 min.", "r²SCAN single point, 3 runs: from 6 s (6 atoms, 6×6×6 k-mesh) to 49 s (47 atoms, 3×3×3 k-mesh) on 4 vCPUs, summing to 67 s.", "Together these used 69 vCPU-minutes.", "Its runs, timed or not, include those on the perfect crystal, but not any shared ones behind its element's energy."]}}